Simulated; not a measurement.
{"formula": "AgPbBiCl6", "space_group": "P-31c", "property": "spin–orbit splittings at the band edges", "method": {"name": "r²SCAN with spin–orbit coupling", "program": "dft", "known_error": "In our tests on 11 semiconductors with no atom heavier than tellurium, r²SCAN's split-off energies were typically 5% under the measured ones (in Carrier and Wei, arXiv:cond-mat/0403409), while its gaps are usually too narrow, and its spin splittings have had only one test against measurement (Sakano et al., arXiv:1205.3005)."}, "notes": ["The bands, and so the gap, were made self-consistent with spin–orbit coupling, with no atom moved.", "The crystal has an inversion, which with time reversal keeps every level twofold, so no band's spins are split.", "Coordinates of k are in the reciprocal axes of the conventional cell.", "The remaining notes are on the crystal's structure and ground state.", "r²SCAN+rVV10 puts Cu's and Ag's filled d levels too high, so such a compound's gap is typically 1 to 2 eV too narrow, and can close.", "With spin–orbit coupling a gap in r²SCAN+rVV10 is usually too narrow, so it needn't be nearer the real one than the gap without."], "values": {"r²SCAN_gap_without_the_coupling_eV": 2.94, "r²SCAN_gap_with_the_coupling_eV": 1.74, "valence_top_at": "near k = (0.33, 0.33, 0.46)", "conduction_bottom_at": "Γ", "valence_spin_splitting_meV": 0, "valence_spin_splitting_coefficient_α_eV_Å": 0, "conduction_spin_splitting_meV": 0, "conduction_spin_splitting_coefficient_α_eV_Å": 0}, "structure": {"cell": {"a": 6.9, "c": 12.506}, "sites": [["Ag", "2c", "1/3", "2/3", 0.25], ["Pb", "2b", 0, 0, 0], ["Bi", "2d", "2/3", "1/3", 0.25], ["Cl", "12i", 0.0011, 0.3504, 0.6268]], "relaxed_in": "r²SCAN+rVV10", "starting_structure": "a calculated one from the Alexandria database"}, "ground_state": {"method": "r²SCAN+rVV10", "program": "dft", "energy_above_hull_meV_per_atom": 32, "magnetic_order": "none"}, "notes_on_the_results": {"notes": ["Without the coupling, the conduction edge at Γ has three levels within 97 meV. With it, the second pair of levels there lies 838 meV higher than the first, and the third 1.14 eV higher. The closest fit to one threefold level has a split-off energy of 988 meV. That doesn't count as a value, since the fit misses one of the levels by 120 meV.", "Without the coupling, the valence edge isn't a threefold level that lies clear of the other bands, so it gets no split-off energy."]}, "run_times": {"this_property": ["r²SCAN single point, 2 runs (18 atoms): 7 s (32 k-points) and 8 s (75 k-points) on 4 vCPUs (AMD EPYC).", "r²SCAN single point with band energies, 3 runs (18 atoms, 32 k-points): from 9 s (bands at 25 k-points) to 15 s (bands at 49 k-points) on 16 vCPUs (Intel Xeon), summing to 33 s.", "r²SCAN+SOC single point with band energies (18 atoms, 32 k-points, with a search for the band edges over many further k-points): 22 s on 16 vCPUs (Intel Xeon).", "Together these used 16 vCPU-minutes."]}}